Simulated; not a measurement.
{"formula": "C11H8IN3O2", "space_group": "P-1", "property": "electric field gradients and quadrupole couplings", "method": {"name": "r²SCAN+rVV10", "program": "dft", "known_error": "In our tests on 74 crystals, 83 quadrupole couplings of various elements lay typically 10% from the measured ones, and within 25% four times in five, though small ones can be far off."}, "notes": ["The gradients are for atoms at rest. Vzz is the tensor's principal value of largest size. A coupling is the size of eQVzz/h, for the isotope's tabulated quadrupole moment Q (Stone, IAEA, INDC(NDS)-0833, 2021). A site's number counts its element's sites in the structure's order.", "Spin–orbit coupling is left out, which can move the gradients at and beside I. In our tests it moved some heavy elements' by next to nothing, and Bi's in Bi₂Se₃ by over half.", "Our tests had no ²H, and no ¹⁴N in a molecule. Where water or a CH₃, NH₃ or NH₄ group turns, a measured coupling is an average, and can be far smaller.", "The remaining notes are on the crystal's structure and ground state.", "In a crystal of molecules, the gap in r²SCAN+rVV10 was typically 35 to 45% narrower than by G₀W₀ in our tests."], "caution": "Some of these results are doubtful; see the notes after them.", "values": {"sites": {"C1": {"Vzz_1e21_V_per_m2": 3.5, "asymmetry": 0.11}, "C2": {"Vzz_1e21_V_per_m2": 1.91, "asymmetry": 0.74}, "C3": {"Vzz_1e21_V_per_m2": -2.1, "asymmetry": 0.68}, "C4": {"Vzz_1e21_V_per_m2": -2.22, "asymmetry": 0.28}, "C5": {"Vzz_1e21_V_per_m2": 3.04, "asymmetry": 0.28}, "C6": {"Vzz_1e21_V_per_m2": 3.08, "asymmetry": 0.28}, "C7": {"Vzz_1e21_V_per_m2": 2.58, "asymmetry": 0.51}, "C8": {"Vzz_1e21_V_per_m2": -2.44, "asymmetry": 0.15}, "C9": {"Vzz_1e21_V_per_m2": -3.77, "asymmetry": 0.05}, "C10": {"Vzz_1e21_V_per_m2": 3.36, "asymmetry": 0.09}, "C11": {"Vzz_1e21_V_per_m2": 3.63, "asymmetry": 0.74}, "H1": {"Vzz_1e21_V_per_m2": 2.81, "asymmetry": 0.04, "isotope": "2H", "quadrupole_coupling_size_MHz": 0.194, "highest_NQR_line_MHz": 0.148}, "H2": {"Vzz_1e21_V_per_m2": 2.88, "asymmetry": 0.09, "isotope": "2H", "quadrupole_coupling_size_MHz": 0.199, "highest_NQR_line_MHz": 0.154}, "H3": {"Vzz_1e21_V_per_m2": 2.83, "asymmetry": 0.07, "isotope": "2H", "quadrupole_coupling_size_MHz": 0.196, "highest_NQR_line_MHz": 0.15}, "H4": {"Vzz_1e21_V_per_m2": 2.87, "asymmetry": 0.09, "isotope": "2H", "quadrupole_coupling_size_MHz": 0.198, "highest_NQR_line_MHz": 0.153}, "H5": {"Vzz_1e21_V_per_m2": 2.86, "asymmetry": 0.07, "isotope": "2H", "quadrupole_coupling_size_MHz": 0.198, "highest_NQR_line_MHz": 0.152}, "H6": {"Vzz_1e21_V_per_m2": 1.74, "asymmetry": 0.23, "isotope": "2H", "quadrupole_coupling_size_MHz": 0.12, "highest_NQR_line_MHz": 0.097}, "H7": {"Vzz_1e21_V_per_m2": 2.83, "asymmetry": 0.04, "isotope": "2H", "quadrupole_coupling_size_MHz": 0.196, "highest_NQR_line_MHz": 0.149}, "H8": {"Vzz_1e21_V_per_m2": 3.2, "asymmetry": 0.14, "isotope": "2H", "quadrupole_coupling_size_MHz": 0.221, "highest_NQR_line_MHz": 0.173}, "O1": {"Vzz_1e21_V_per_m2": -14.3, "asymmetry": 0.2, "isotope": "17O", "quadrupole_coupling_size_MHz": 8.86, "highest_NQR_line_MHz": 2.64}, "O2": {"Vzz_1e21_V_per_m2": 12.0, "asymmetry": 0.09, "isotope": "17O", "quadrupole_coupling_size_MHz": 7.42, "highest_NQR_line_MHz": 2.22}, "N1": {"Vzz_1e21_V_per_m2": 7.55, "asymmetry": 0.79, "isotope": "14N", "quadrupole_coupling_size_MHz": 3.73, "highest_NQR_line_MHz": 3.53}, "N2": {"Vzz_1e21_V_per_m2": -5.78, "asymmetry": 0.94, "isotope": "14N", "quadrupole_coupling_size_MHz": 2.86, "highest_NQR_line_MHz": 2.82}, "N3": {"Vzz_1e21_V_per_m2": -7.78, "asymmetry": 0.14, "isotope": "14N", "quadrupole_coupling_size_MHz": 3.85, "highest_NQR_line_MHz": 3.02}, "I": {"Vzz_1e21_V_per_m2": 115, "asymmetry": 0.04, "Vzz_axis": "towards a neighbouring C", "isotope": "127I", "quadrupole_coupling_size_MHz": 1915, "highest_NQR_line_MHz": 574}}}, "structure": {"cell": {"a": 6.695, "b": 7.887, "c": 10.979, "alpha": 83.86, "beta": 78.02, "gamma": 85.41}, "sites": [["C", "2i", 0.0058, 0.0263, 0.2808], ["C", "2i", 0.0226, 0.626, 0.1311], ["C", "2i", 0.0267, 0.7744, 0.0486], ["C", "2i", 0.0941, 0.1901, 0.5512], ["C", "2i", 0.1097, 0.7468, 0.439], ["C", "2i", 0.1464, 0.0502, 0.6307], ["C", "2i", 0.2095, 0.9658, 0.2716], ["C", "2i", 0.2254, 0.5756, 0.132], ["C", "2i", 0.2515, 0.2674, 0.4597], ["C", "2i", 0.2609, 0.8254, 0.3504], ["C", "2i", 0.3669, 0.0548, 0.1759], ["H", "2i", 0.0311, 0.8651, 0.7814], ["H", "2i", 0.0991, 0.1493, 0.9803], ["H", "2i", 0.1483, 0.6388, 0.5012], ["H", "2i", 0.2943, 0.4689, 0.1816], ["H", "2i", 0.3045, 0.003, 0.6231], ["H", "2i", 0.3477, 0.9374, 0.8959], ["H", "2i", 0.4189, 0.7773, 0.3415], ["H", "2i", 0.4909, 0.6985, 0.0254], ["O", "2i", 0.3211, 0.1787, 0.1074], ["O", "2i", 0.4448, 0.0098, 0.8282], ["N", "2i", 0.2193, 0.8126, 0.0018], ["N", "2i", 0.3367, 0.6912, 0.0537], ["N", "2i", 0.3819, 0.3278, 0.3856], ["I", "2i", 0.233, 0.4933, 0.7688]], "relaxed_in": "r²SCAN+rVV10", "starting_structure": "a measured one from the Crystallography Open Database"}, "ground_state": {"method": "r²SCAN+rVV10", "program": "dft", "energy_above_hull_meV_per_atom": 301, "magnetic_order": "none"}, "notes_on_the_results": {"notes": ["By Löwdin's projections, I's p orbital along the axis of Vzz holds 1.05 electrons, and the two across it 1.94 each on average. These counts move charge from anions to cations, so they compare only between sites with like neighbours, and to about 0.03 electron. In our tests such counts followed large changes of a gradient, but not always those of about 10%.", "Where the asymmetry is near 1, Vzz's sign and axis say little."]}, "run_times": {"this_property": ["r²SCAN+rVV10 single point with electric field gradients (50 atoms, 72 k-points): 20 s on 16 vCPUs (AMD EPYC).", "r²SCAN+rVV10 single point (50 atoms, 72 k-points): 37 s on 16 vCPUs (AMD EPYC).", "Together these used 15 vCPU-minutes."]}}